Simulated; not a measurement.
{"material": "amorphous SiO₂/largely crystalline HfO₂ with an oxide layer of 75% Ba and 25% Tb", "family": "dipole layers between amorphous silica and largely crystalline hafnia", "design": {"dopant": "Tb", "codopant": "Ba", "share": 75}, "added_cations_1e14_per_cm2": {"Ba": 5.44, "Tb": 1.81}, "method": "Learned potentials made this structure. NEP89 quenched the two films, and PET-MAD relaxed them, and then, with every mass set to 25 u, melted the middle of the stack at 5000 K, held it at 3200 K for 4.5 ps, cooled it to 1400 K in 9 ps and then to 100 K, and relaxed it. r²SCAN in our DFT code at 500 eV (PAW, Γ point, dipole correction) then relaxed it for up to 12 steps, towards 0.12 eV/Å. Atoms tagged 0 stayed where the potentials put them, and those tagged 2 moved as one body. The undoped stacks' and crystalline oxides' values were calculated beforehand in our DFT code, with the same PAW files. A threshold shift is the vacuum step of a blank, which is the same stack with a layer of HfO₂, less this stack's. The learned potential is poor for open 4f shells, so it melted Y in place of Tb, and only the DFT relaxation tells the two apart. There Tb is trivalent, with its 4f electrons held in the core, so their levels are left out of the gap.", "check_against_measurements": "This method missed its check: for six elements, differences between mean shifts were 0.32 V off, where 0.25 was allowed and predicting no change gives 0.44. That supports a large change's direction, and not its size. The other quantities are unchecked. No measured shift was compared for Ba. No measured shift was compared for Tb.", "limits": "There is no silicon channel, gate metal or fixed charge, and the layer was put at the interface by hand. The potentials have no explicit long-range electrostatics. PET-MAD's energies favour large dipoles more than r²SCAN's do, so it probably exaggerates differences between layers. The slab's free faces can set its gap. The melt's height is fixed by an assumed volume for each oxide, which the added thickness mostly repeats.", "note": "This is one small glass. Its step scatters from glass to glass by 0.6 to 1.2 V, depending on the layer, so only the mean of many is a prediction. A state's shares are as our DFT code divides it among the atoms, and another division would give other shares.", "caution": "Some of these results are doubtful; see the notes after them.", "zero_of_the_shifts": "The blank only adds HfO₂ to HfO₂, which should shift nothing, yet its vacuum step lies 0.26 ± 0.05 V from that of the stack with no layer, for an unknown cause. So the zero of these shifts is unsure by about that much, and those from the blank were mostly more negative than the measured ones.", "threshold_shift_of_all_cells_V": {"mean": -1.059, "standard_error": 0.084, "cells": 127, "mean_from_the_stack_with_no_layer": -0.798}, "r2SCAN": {"vacuum_step_hafnia_less_silica_eV": -0.105, "slab_gap_eV": 3.707, "highest_filled_state_shares": {"O": 0.94, "Si": 0.0, "Hf": 0.04, "Ba": 0.01, "Tb": 0.0}, "lowest_empty_state_shares": {"O": 0.64, "Si": 0.15, "Hf": 0.03, "Ba": 0.14, "Tb": 0.03}, "threshold_shift_V": -1.48, "largest_force_left_eV_per_angstrom": 0.078, "dopants": {"Ba": {"effective_coordination_number": 5.13, "oxygen_bond_angstrom": 2.642, "share_of_its_oxygens_on_Si": 0.73, "share_of_its_oxygens_on_Hf": 0.58}, "Tb": {"effective_coordination_number": 4.07, "oxygen_bond_angstrom": 2.186, "share_of_its_oxygens_on_Si": 0.75, "share_of_its_oxygens_on_Hf": 0.38}}, "Si_O_Si_bridges": 38, "oxygens_on_one_Si": 21, "O_O_bonds": 0}, "structure_from_the_learned_potentials": {"cell_angstrom": [10.5, 10.5, 30.0], "elements": "O O Si O O O O Si O O O Si O O O Si O Si Si O O O O O O O Si O Si Si O O O Si O O Si O Si O Si O O O O Si O O Si O Si O O O O Si O O Si O O Si Si O O Si Si O Si Si O O O Hf O Hf O Hf Hf Hf Hf Hf O O O O O Hf O O O O O O O Hf O Hf O Hf O Hf O O Hf O Hf O Hf O O O Hf O O O O Hf O O O O O Hf O Hf Hf O O O Hf O Hf O O O O Hf O Hf O O O O Ba Tb O O Tb O O Ba O Ba O O O Ba Ba O Ba", "tags": "01110110011110011111010011011001010100000110011000001100011110110000110111122212122222121112121122212221112212111122212212121121121111112222212111111111111111111", "positions_angstrom": [[8.967, 6.445, 8.439], [5.473, 3.391, 12.792], [9.022, 0.891, 17.347], [5.153, 6.817, 9.93], [9.405, 0.626, 8.325], [9.358, 4.647, 14.895], [9.499, 4.845, 10.645], [9.169, 3.607, 6.57], [5.308, 5.463, 5.611], [8.159, 2.375, 17.127], [8.352, 1.402, 12.974], [9.56, 9.024, 15.671], [5.589, 7.512, 12.428], [7.286, 8.563, 8.202], [1.901, 3.538, 7.852], [1.733, 9.511, 11.044], [8.839, 10.277, 10.899], [1.986, 4.338, 9.239], [9.855, 10.259, 9.621], [2.97, 9.42, 9.981], [4.008, 9.13, 7.691], [3.558, 4.789, 9.533], [6.119, 5.39, 8.044], [0.86, 5.498, 9.112], [5.848, 9.396, 10.562], [9.467, 2.267, 10.78], [3.455, 10.267, 8.687], [1.515, 4.326, 14.882], [6.015, 7.814, 10.937], [6.698, 5.622, 6.492], [3.082, 10.198, 5.53], [1.384, 3.519, 10.538], [2.336, 0.606, 7.863], [8.31, 1.254, 11.417], [7.866, 4.524, 6.145], [2.167, 9.995, 12.502], [9.377, 0.523, 6.698], [7.292, 7.122, 6.136], [1.704, 3.716, 6.249], [3.676, 7.601, 5.396], [1.979, 0.696, 6.268], [0.789, 0.114, 10.239], [4.98, 7.368, 17.852], [3.804, 6.419, 7.576], [4.608, 0.813, 9.21], [4.621, 2.036, 13.057], [6.904, 1.389, 10.575], [8.884, 2.026, 6.246], [8.414, 7.812, 9.113], [9.402, 3.874, 8.155], [4.685, 5.792, 8.767], [0.396, 0.261, 6.12], [5.277, 1.201, 14.294], [10.443, 1.467, 16.522], [2.661, 4.949, 5.686], [9.754, 5.168, 9.06], [0.123, 4.007, 5.888], [7.776, 0.589, 18.608], [0.199, 4.765, 14.021], [3.087, 2.49, 13.207], [7.705, 7.538, 10.593], [7.172, 8.71, 6.568], [10.354, 3.535, 11.201], [4.694, 0.875, 11.848], [8.358, 9.813, 6.2], [4.127, 9.036, 6.075], [3.829, 6.07, 5.993], [2.122, 2.226, 5.692], [5.265, 5.851, 17.276], [5.54, 0.498, 10.529], [5.762, 9.239, 5.902], [9.746, 8.696, 9.18], [3.408, 2.961, 17.118], [7.756, 2.791, 19.222], [3.811, 1.529, 20.71], [3.816, 9.404, 23.069], [0.315, 5.523, 24.549], [2.063, 1.567, 24.173], [0.539, 7.831, 17.984], [7.312, 4.16, 23.079], [5.651, 5.595, 20.497], [2.065, 6.82, 24.177], [9.054, 5.57, 22.598], [7.316, 7.968, 24.604], [9.052, 0.319, 22.586], [0.314, 7.966, 24.6], [3.648, 9.472, 20.951], [0.314, 4.157, 23.075], [0.591, 9.177, 16.308], [0.062, 3.605, 12.801], [7.299, 9.641, 20.912], [5.567, 8.29, 22.789], [8.666, 4.622, 18.762], [2.063, 5.569, 22.594], [7.297, 4.31, 20.901], [2.354, 4.622, 16.735], [7.312, 2.715, 24.602], [7.314, 9.406, 23.07], [9.061, 3.044, 22.786], [8.936, 5.708, 20.408], [9.063, 8.29, 22.786], [0.313, 9.405, 23.071], [7.309, 0.273, 24.544], [4.057, 6.844, 20.565], [3.8, 8.339, 19.232], [9.536, 2.165, 19.839], [9.06, 1.569, 24.172], [5.562, 3.043, 22.788], [2.15, 0.27, 20.475], [5.566, 5.572, 22.596], [5.608, 2.256, 19.037], [5.154, 4.872, 18.613], [1.474, 0.452, 17.302], [2.057, 1.597, 18.937], [3.816, 0.27, 24.542], [2.066, 3.04, 22.783], [0.314, 2.713, 24.595], [9.011, 0.357, 20.403], [5.561, 0.32, 22.584], [3.815, 7.964, 24.6], [3.994, 5.606, 16.247], [2.064, 8.29, 22.785], [9.642, 7.206, 19.212], [5.566, 6.819, 24.182], [6.725, 5.704, 16.62], [3.679, 2.968, 19.202], [5.562, 1.566, 24.172], [0.369, 6.151, 13.253], [3.797, 4.281, 20.905], [0.306, 0.272, 24.542], [5.7, 0.596, 20.469], [7.315, 1.668, 20.896], [2.191, 5.604, 20.452], [2.127, 9.48, 18.672], [5.125, 9.869, 18.881], [0.324, 4.945, 20.9], [7.311, 5.523, 24.56], [9.063, 6.82, 24.182], [3.811, 2.712, 24.602], [3.814, 4.156, 23.076], [2.061, 0.317, 22.59], [0.77, 6.068, 17.03], [3.814, 5.522, 24.551], [7.156, 6.797, 20.257], [7.373, 2.971, 14.55], [8.947, 5.517, 16.821], [2.261, 4.477, 18.8], [10.017, 10.354, 18.397], [9.745, 7.703, 12.337], [2.005, 7.137, 19.186], [9.122, 7.696, 16.523], [3.542, 4.946, 12.68], [9.59, 8.909, 14.076], [7.358, 8.515, 18.382], [2.817, 0.252, 15.931], [0.922, 8.134, 11.221], [8.545, 10.239, 16.178], [5.204, 0.985, 16.782], [4.174, 9.37, 13.773], [0.332, 9.934, 20.964], [0.956, 1.238, 13.931]]}, "structure_after_r2SCAN": {"cell_angstrom": [10.5, 10.5, 30.0], "elements": "O O Si O O O O Si O O O Si O O O Si O Si Si O O O O O O O Si O Si Si O O O Si O O Si O Si O Si O O O O Si O O Si O Si O O O O Si O O Si O O Si Si O O Si Si O Si Si O O O Hf O Hf O Hf Hf Hf Hf Hf O O O O O Hf O O O O O O O Hf O Hf O Hf O Hf O O Hf O Hf O Hf O O O Hf O O O O Hf O O O O O Hf O Hf Hf O O O Hf O Hf O O O O Hf O Hf O O O O Ba Tb O O Tb O O Ba O Ba O O O Ba Ba O Ba", "tags": "01110110011110011111010011011001010100000110011000001100011110110000110111122212122222121112121122212221112212111122212212121121121111112222212111111111111111111", "positions_angstrom": [[8.967, 6.445, 8.439], [5.55, 3.524, 12.912], [8.5, 0.949, 17.363], [5.145, 6.894, 9.864], [9.405, 0.626, 8.325], [9.084, 4.849, 14.866], [9.448, 4.859, 10.629], [9.169, 3.607, 6.57], [5.308, 5.463, 5.611], [7.609, 2.428, 17.143], [8.292, 1.235, 12.93], [9.135, 9.17, 15.628], [5.596, 7.423, 12.397], [7.286, 8.563, 8.202], [1.901, 3.538, 7.852], [1.738, 9.603, 11.07], [8.834, 10.248, 10.843], [1.981, 4.328, 9.266], [9.877, 10.244, 9.6], [2.945, 9.426, 9.972], [4.008, 9.13, 7.691], [3.56, 4.787, 9.512], [6.119, 5.39, 8.044], [0.86, 5.498, 9.112], [5.779, 9.438, 10.718], [9.437, 2.27, 10.795], [3.455, 10.267, 8.687], [1.2, 4.319, 14.955], [5.998, 7.816, 10.918], [6.698, 5.622, 6.492], [3.082, 10.198, 5.53], [1.311, 3.519, 10.546], [2.336, 0.606, 7.863], [8.304, 1.215, 11.374], [7.866, 4.524, 6.145], [2.275, 10.155, 12.464], [9.377, 0.523, 6.698], [7.292, 7.122, 6.136], [1.704, 3.716, 6.249], [3.676, 7.601, 5.396], [1.979, 0.696, 6.268], [0.79, 0.166, 10.217], [4.373, 7.503, 17.769], [3.804, 6.419, 7.576], [4.608, 0.813, 9.21], [4.622, 2.209, 13.058], [6.927, 1.384, 10.49], [8.884, 2.026, 6.246], [8.414, 7.812, 9.113], [9.402, 3.874, 8.155], [4.685, 5.792, 8.767], [0.396, 0.261, 6.12], [5.159, 1.292, 14.297], [9.901, 1.599, 16.573], [2.661, 4.949, 5.686], [9.754, 5.168, 9.06], [0.123, 4.007, 5.888], [7.258, 0.629, 18.581], [-0.038, 4.855, 14.038], [3.107, 2.722, 13.194], [7.675, 7.566, 10.578], [7.172, 8.71, 6.568], [10.29, 3.561, 11.218], [4.721, 1.081, 11.818], [8.358, 9.813, 6.2], [4.127, 9.036, 6.075], [3.829, 6.07, 5.993], [2.122, 2.226, 5.692], [4.835, 6.016, 17.235], [5.534, 0.56, 10.534], [5.762, 9.239, 5.902], [9.765, 8.679, 9.154], [2.936, 3.112, 17.167], [7.241, 2.879, 19.217], [3.278, 1.616, 20.724], [3.284, 9.483, 23.057], [-0.217, 5.602, 24.537], [1.532, 1.646, 24.16], [0.03, 8.047, 17.998], [6.78, 4.239, 23.067], [5.14, 5.674, 20.484], [1.533, 6.899, 24.165], [8.523, 5.649, 22.585], [6.785, 8.047, 24.592], [8.52, 0.398, 22.574], [-0.218, 8.045, 24.587], [3.108, 9.556, 20.937], [-0.218, 4.236, 23.062], [0.16, 9.362, 16.245], [-0.15, 3.671, 12.831], [6.766, 9.714, 20.888], [5.035, 8.369, 22.776], [8.17, 4.681, 18.729], [1.531, 5.648, 22.581], [6.785, 4.381, 20.871], [1.956, 4.803, 16.77], [6.78, 2.794, 24.589], [6.782, 9.485, 23.057], [8.529, 3.123, 22.773], [8.418, 5.778, 20.372], [8.531, 8.369, 22.773], [-0.219, 9.484, 23.058], [6.777, 0.352, 24.531], [3.562, 6.93, 20.492], [3.264, 8.451, 19.215], [9.028, 2.193, 19.765], [8.528, 1.648, 24.159], [5.03, 3.122, 22.775], [1.621, 0.363, 20.476], [5.034, 5.651, 22.583], [5.084, 2.374, 19.074], [4.727, 5.025, 18.552], [0.972, 0.622, 17.296], [1.508, 1.725, 18.966], [3.284, 0.349, 24.53], [1.534, 3.119, 22.77], [-0.218, 2.792, 24.582], [8.472, 0.41, 20.407], [5.029, 0.399, 22.571], [3.283, 8.044, 24.587], [3.658, 5.652, 16.12], [1.532, 8.369, 22.773], [9.096, 7.208, 19.084], [5.034, 6.898, 24.17], [6.324, 6.037, 16.636], [3.143, 3.062, 19.239], [5.03, 1.645, 24.16], [0.273, 6.212, 13.265], [3.285, 4.385, 20.896], [-0.226, 0.351, 24.53], [5.17, 0.686, 20.469], [6.813, 1.735, 20.882], [1.659, 5.739, 20.459], [1.628, 9.622, 18.612], [4.597, 9.983, 18.873], [-0.202, 5.031, 20.881], [6.779, 5.602, 24.547], [8.531, 6.899, 24.169], [3.279, 2.791, 24.589], [3.282, 4.236, 23.064], [1.529, 0.396, 22.577], [0.418, 6.291, 17.003], [3.282, 5.601, 24.539], [6.64, 6.875, 20.239], [7.471, 2.786, 14.568], [8.559, 5.703, 16.839], [1.785, 4.642, 18.809], [9.488, 10.325, 18.358], [9.623, 7.758, 12.347], [1.396, 7.343, 19.323], [8.703, 7.882, 16.533], [3.703, 5.198, 13.216], [9.169, 8.929, 14.049], [6.815, 8.578, 18.339], [2.348, 0.552, 15.956], [0.877, 8.279, 11.341], [8.073, 10.371, 16.089], [4.727, 1.19, 16.785], [4.397, 9.464, 13.556], [-0.191, 9.999, 20.943], [1.037, 1.38, 13.897]]}, "notes_on_the_results": {"known_limit": "Where our DFT code holds a lanthanide's 4f shell in the core, it uses pslibrary's PAW files with an added f projector. That projector was set by agreement with VASP, so a repeat in VASP isn't wholly independent. "}, "run_times": ["melt and quench of 2 cells with the learned potential PET-MAD, 64 runs (161 atoms): 2,252 to 5,806 s each on 4 vCPUs (AMD EPYC, Intel Xeon).", "r²SCAN relaxation in our DFT code, 127 runs (161 atoms): 147 to 1,047 s each on 16 vCPUs (AMD EPYC, Intel Xeon).", "HSE06 single point in our DFT code, 4 runs (161 atoms): 501 to 868 s each on 16 vCPUs (AMD EPYC, Intel Xeon)."]}